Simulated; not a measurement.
{"formula": "Ba3TaN3Cl2", "space_group": "P6_3cm", "property": "electric field gradients and quadrupole couplings", "method": {"name": "r²SCAN", "program": "dft", "known_error": "In our tests on 74 crystals, 83 quadrupole couplings of various elements lay typically 10% from the measured ones, and within 25% four times in five, though small ones can be far off."}, "notes": ["The gradients are for atoms at rest. Vzz is the tensor's principal value of largest size. A coupling is the size of eQVzz/h, for the isotope's tabulated quadrupole moment Q (Stone, IAEA, INDC(NDS)-0833, 2021). A site's number counts its element's sites in the structure's order.", "Spin–orbit coupling is left out, which can move the gradients at and beside Ta. In our tests it moved some heavy elements' by next to nothing, and Bi's in Bi₂Se₃ by over half.", "The remaining notes are on the crystal's structure and ground state.", "The gap in r²SCAN is typically 20 to 30% too narrow, by our tests."], "caution": "Some of these results are doubtful; see the notes after them.", "structure": {"cell": {"a": 15.079, "c": 6.407}, "sites": [["Ba", "6c", 0.1992, 0, 0], ["Ba", "12d", 0.1595, 0.4695, 0.4308], ["Ta", "6c", 0.423, 0, 0.9657], ["N", "6c", 0.4871, 0, 0.6896], ["N", "12d", 0.1143, 0.4035, 0.0072], ["Cl", "2a", 0, 0, 0.2488], ["Cl", "4b", "1/3", "2/3", 0.1893], ["Cl", "6c", 0.2293, 0, 0.4962]], "relaxed_in": "r²SCAN", "starting_structure": "a calculated one from the Materials Project"}, "values": {"sites": {"Ba1": {"Vzz_1e21_V_per_m2": -15.0, "asymmetry": 0.83, "isotope": "137Ba", "quadrupole_coupling_size_MHz": 85.7, "highest_NQR_line_MHz": 47.6}, "Ba2": {"Vzz_1e21_V_per_m2": -12.0, "asymmetry": 0.77, "isotope": "137Ba", "quadrupole_coupling_size_MHz": 68.2, "highest_NQR_line_MHz": 37.3}, "Ta": {"Vzz_1e21_V_per_m2": -14.5, "asymmetry": 0.08, "isotope": "181Ta", "quadrupole_coupling_size_MHz": 1109, "highest_NQR_line_MHz": 238}, "N1": {"Vzz_1e21_V_per_m2": -2.13, "asymmetry": 0.6, "isotope": "14N", "quadrupole_coupling_size_MHz": 1.05, "highest_NQR_line_MHz": 0.949}, "N2": {"Vzz_1e21_V_per_m2": -2.95, "asymmetry": 0.62, "isotope": "14N", "quadrupole_coupling_size_MHz": 1.46, "highest_NQR_line_MHz": 1.32}, "Cl1": {"Vzz_1e21_V_per_m2": -7.36, "asymmetry": 0.0, "Vzz_axis": "along c (towards a neighbouring Cl)", "isotope": "35Cl", "quadrupole_coupling_size_MHz": 14.5, "highest_NQR_line_MHz": 7.27}, "Cl2": {"Vzz_1e21_V_per_m2": -5.21, "asymmetry": 0.0, "Vzz_axis": "along c (towards a neighbouring Cl)", "isotope": "35Cl", "quadrupole_coupling_size_MHz": 10.3, "highest_NQR_line_MHz": 5.15}, "Cl3": {"Vzz_1e21_V_per_m2": -1.19, "asymmetry": 0.47, "Vzz_axis": "at 70° to its shortest bond (to Ba)", "isotope": "35Cl", "quadrupole_coupling_size_MHz": 2.34, "highest_NQR_line_MHz": 1.21}}}, "ground_state": {"method": "r²SCAN", "program": "dft", "energy_above_hull_meV_per_atom": 0, "magnetic_order": "none"}, "notes_on_the_results": {"notes": ["By Löwdin's projections, Cl1's p orbital along the axis of Vzz holds 1.89 electrons, and the two across it 1.81 each on average; Cl2's p orbital along the axis of Vzz holds 1.85 electrons, and the two across it 1.80 each on average; Cl3's p orbital along the axis of Vzz holds 1.83 electrons, and the two across it 1.81 each on average. These counts move charge from anions to cations, so they compare only between sites with like neighbours, and to about 0.03 electron. In our tests an imbalance of under 0.2 electron followed the gradient poorly.", "Where the asymmetry is near 1, Vzz's sign and axis say little."]}, "run_times": {"this_property": ["r²SCAN single point with electric field gradients (54 atoms, 54 k-points): 46 s on 16 vCPUs (AMD EPYC).", "r²SCAN single point (54 atoms, 54 k-points): 77 s on 16 vCPUs (AMD EPYC).", "Together these used 33 vCPU-minutes."]}}